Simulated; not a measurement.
{"formula": "PuTa2O7", "space_group": "C2/m", "property": "magnetic ground state among collinear orders", "method": {"name": "r²SCAN+U (U = 1 eV on Pu)", "program": "dft", "known_error": "Our tests don't give its error for the magnetic order of a compound of Np or Pu, and it can choose the wrong order, or give one to a crystal that really has none."}, "notes": ["The moments are spins alone, and a site's is that within a sphere whose radius is about 0.4 of its atom's shortest bond.", "A label such as O4 counts that element's sites, in the structure's order.", "The values with spin–orbit coupling rest on a further run, with no atom moved and the spins started along c. All the others leave it out. A small change in an actinide's spin doesn't show that the coupling matters little.", "The moments on plutonium are the spins alone, without the orbital moment, which opposes the spin and is usually as large or larger. The real moments on plutonium, and their order, may be quite different, or they may vanish."], "caution": "Some of these results are doubtful; see the notes after them.", "values": {"magnetic_order": "ferromagnetic", "kind_of_order_is_decided_in_this_method": false, "net_moment_μB_per_formula_unit": 4.0, "magnetisation_T": 0.39, "site_moments_μB": {"Pu": 3.67, "O4": -0.04}, "with_spin_orbit": {"sizes_of_spin_moments_μB": {"Pu": 3.51}, "net_spin_moment_μB_per_formula_unit": 3.86}, "without_it_on_the_same_k_points": {"sizes_of_spin_moments_μB": {"Pu": 3.67}, "net_spin_moment_μB_per_formula_unit": 4.0}, "list_of_orders": [{"order": "spins opposed in none of the Pu–Pu pairs at 3.84 Å, none at 3.93 Å, all at 5.80 Å and none at 6.33 Å", "energy_meV_per_magnetic_atom": -0.1}, {"order": "parallel spins", "energy_meV_per_magnetic_atom": 0}, {"order": "spins opposed in none of the Pu–Pu pairs at 3.84 Å, none at 3.93 Å, all at 5.80 Å and all at 6.33 Å", "energy_meV_per_magnetic_atom": 0.1}, {"order": "spins opposed in none of the Pu–Pu pairs at 3.84 Å, none at 3.93 Å, none at 5.80 Å and all at 6.33 Å", "energy_meV_per_magnetic_atom": 0.1}, {"order": "spins opposed in all of the Pu–Pu pairs at 3.84 Å, half at 3.93 Å, half at 5.80 Å and all at 6.33 Å", "energy_meV_per_magnetic_atom": 5.1}]}, "structure": {"cell": {"a": 15.534, "b": 3.842, "c": 8.155, "beta": 96.5}, "sites": [["Pu", "4i", 0.1937, 0, 0.1694], ["Ta", "4i", 0.3919, 0, 0.5287], ["Ta", "4i", 0.4274, 0, 0.1293], ["O", "4i", 0.0923, 0, 0.8924], ["O", "4i", 0.1078, 0, 0.4179], ["O", "4i", 0.2993, 0, 0.6681], ["O", "4i", 0.3022, 0, 0.9929], ["O", "4i", 0.3317, 0, 0.3103], ["O", "4i", 0.444, 0, 0.8869], ["O", "4i", 0.4847, 0, 0.3597]], "relaxed_in": "r²SCAN+U (U = 1 eV on Pu)", "starting_structure": "a guess, made by putting other elements into another crystal's structure, and relaxing or resizing it with learned potentials"}, "ground_state": {"method": "r²SCAN+U", "program": "dft", "energy_above_hull_meV_per_atom": 0}, "notes_on_the_results": {"notes": ["By their coarse meshes of k-points, the list's energies can be several meV off.", "The magnetic order is undecided, since the lowest states are too close to rank with confidence. One of them has opposed spins and no net moment, and the values are for another.", "No state is clearly lower than this one, of those found from 11 collinear starts. The list's distances and energies, per Pu, are from rougher runs with fewer k-points, on the structure relaxed from parallel spins. With the full k-points, and relaxed only where that promised a gain, the best other state lies 0.1 meV per Pu lower. That is so slight that parallel spins are shown by convention. The gap depends on the order: in r²SCAN+U and on the same k-points, another state, with opposed spins and no net moment, has a gap that is 0.05 eV wider. The list leaves out further states, from +1.8 up.", "The electrons with a U may settle in several states, and this is the lowest that a search found in this cell."]}}